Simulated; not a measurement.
{"formula": "BaSrSiSe4", "space_group": "P2_1/m", "property": "effective masses", "method": {"name": "r²SCAN+rVV10 without spin–orbit coupling or phonons, as the bare bands' conductivity masses, averaged over each edge's carriers at 300 K", "program": "The DFT code and BoltzTraP2 26.3.1", "known_error": "In our tests against HSE06 with spin–orbit coupling, r²SCAN's mean masses were 8% off for the electrons of 12 semiconductors and 13% off for the holes of nine, which were mostly too light."}, "notes": ["A carrier's mass is the harmonic mean over directions.", "The distance to the next band is the least at one k-point, among the states within 0.1 eV of the edge.", "The remaining notes are on the crystal's structure and ground state.", "The gap in r²SCAN+rVV10 is typically 20 to 30% too narrow, by our tests."], "structure": {"cell": {"a": 6.883, "b": 6.969, "c": 8.866, "beta": 108.6}, "sites": [["Ba", "2e", 0.2097, 0.25, 0.0447], ["Sr", "2e", 0.2775, 0.25, 0.5715], ["Si", "2e", 0.789, 0.25, 0.2159], ["Se", "2e", 0.5838, 0.25, 0.3724], ["Se", "2e", 0.6375, 0.25, 0.9456], ["Se", "4f", -0.0025, 0.0045, 0.7187]], "relaxed_in": "r²SCAN+rVV10", "starting_structure": "a calculated one, made by putting other elements into a structure from the Materials Project or the Crystallography Open Database and relaxing it with the learned potential PET-OMat"}, "values": {"electron_mass_mₑ": 0.57, "electron_masses_by_direction_mₑ": {"at 10° from c": 0.39, "along b": 0.47, "at 10° from the normal to the bc plane": 1.8}, "electron_density_of_states_mass_mₑ": 0.74, "effective_density_of_conduction_states_at_300_K_per_cm3": 1.6e+19, "conduction_bottom_at": "Γ", "distance_to_the_next_conduction_band_eV": 0.25, "hole_mass_mₑ": 0.74, "hole_masses_by_direction_mₑ": {"along b": 0.26, "at 3° from the normal to the bc plane": 4.3, "at 3° from c": 17}, "hole_density_of_states_mass_mₑ": 2.4, "effective_density_of_valence_states_at_300_K_per_cm3": 9.3e+19, "valence_top_at": "Γ", "distance_to_the_next_valence_band_eV": 0.1}, "ground_state": {"method": "r²SCAN+rVV10", "program": "dft", "energy_above_hull_meV_per_atom": 29, "magnetic_order": "none"}, "notes_on_the_results": {"notes": ["The remaining notes are on the crystal's structure and ground state.", "The crystal lies 29 meV per atom above another structure of this formula, one from Alexandria in space group P2_1/m too but with its atoms arranged differently."]}, "run_times": {"this_property": ["r²SCAN+rVV10 single point with band energies, 6 runs (14 atoms, 24 k-points): from 9 s (bands at 42 k-points) to 27 s (bands at 320 k-points) on 16 vCPUs (AMD EPYC), summing to 2.1 min.", "BoltzTraP2, band interpolation and Boltzmann transport (14 atoms, 7 bands, 729 irreducible k-points): 17 s on 4 vCPUs (AMD EPYC).", "Together these used 36 vCPU-minutes."]}}